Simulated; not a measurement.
{"formula": "Hf2Zr3Rh", "space_group": "Cmmm", "property": "optical response and colour of a metal", "method": {"name": "r²SCAN", "program": "dft", "known_error": "In our tests on 21 metals, its reflectance near 633 nm missed the measured one by 4 percentage points in the median, but by 19 to 28 in copper, TiN and AuAl₂, and in an earlier test by 38 in VN."}, "notes": ["The spectrum is that of independent particles, without local fields or spin–orbit coupling. The free electrons' damping isn't calculated, but taken as 0.1 eV. The transitions between bands are smeared by 0.1 eV, and their lifetimes, which would smooth peaks and dips, are left out.", "A reflectance is a flat surface's at normal incidence, and the colour is that of its mirror reflection in daylight. They and ε are means over polarisations. The film is free-standing and has that mean ε, and the sunlight is AM1.5G. The sphere is far smaller than the wavelength, and a value for a range is a mean over photon energy.", "The lowest plasmon is taken as the first energy at which ε₁ rises through zero with an ε₂ under 2, or under 5 if that zero is sharp. The strongest peak of energy loss can lie far higher. Over 8 eV ε₁ often grazes zero, so the plasmon can be many eV wide, and another zero could have counted. Its energy hasn't been tested against measurement."], "structure": {"cell": {"a": 4.974, "b": 15.094, "c": 3.354}, "sites": [["Hf", "4i", 0, 0.3589, 0], ["Zr", "2a", 0, 0, 0], ["Zr", "4j", 0, 0.1797, 0.5], ["Rh", "2c", 0.5, 0, 0.5]], "relaxed_in": "r²SCAN", "starting_structure": "a calculated one from the Alexandria database"}, "values": {"unscreened_plasma_energy_of_free_electrons_eV": 3.93, "least_unscreened_plasma_energy_over_polarisations_eV": 3.05, "polarisation_of_plasmon_and_onset": "along c", "lowest_plasmon_eV": 16.63, "interband_onset_eV": null, "reflectance_percent": {"450 nm": 53, "550 nm": 56, "633 nm": 60, "650 nm": 61}, "permittivity_at_633_nm": {"ε1": -5.7, "ε2": 21}, "interband_ε2": {"0.5 eV": 91, "0.75 eV": 61, "1 eV": 47, "1.25 eV": 34, "1.5 eV": 26, "2 eV": 21, "3 eV": 15, "5 eV": 10}, "plasmonic_quality_−ε1/ε2_at_633_nm": 0.27, "colour_CIELAB": {"L*": 80, "a*": 2, "b*": 3, "C*": 4}, "sunlight_absorbed_by_an_opaque_piece_percent": 37, "daylight_through_a_10_nm_film_percent": 24, "width_of_hyperbolic_range_eV": 0.0, "absorption_of_a_small_sphere_in_water_um2_per_um3": {"400 to 700 nm": 15, "700 to 1350 nm": 4.4}, "mean_interband_ε2_from_800_to_2500_nm": 49}, "ground_state": {"method": "r²SCAN", "program": "dft", "energy_above_hull_meV_per_atom": 68, "magnetic_order": "none"}, "notes_on_the_results": {"notes": ["The free electrons' plasma energy is 3.93 eV (3.8 along a, 3.1 along b and 4.7 along c). The plasmon is given for light polarised along c, where the crystal conducts best. That polarisation's ε₁ first rises through zero at 3.70 eV, but with an ε₂ of 10 that is too damped to count as a plasmon. The lowest zero that is sharp, or has little loss, is the plasmon at 16.63 eV.", "For light polarised along c, the ε₂ of the transitions between bands is already over 1 at 0.3 eV, the lowest energy that is looked at, so no onset is given. A clear window, in which it stays under 1 just above the plasmon, is looked for only where the plasmon lies under 5 eV.", "At 633 nm, depending on the polarisation, it reflects 63% along a, 58% along b and 59% along c, a contrast of 5 points.", "The absorption of a small sphere of it in water has no strong, clear peak between 0.5 and 5 eV, but rises to 52 μm² per μm³ by 5 eV. The sphere's plasmon needs ε₁ near −3.5 and a small ε₂.", "From 3.82 eV to 4.41 eV, ε₁ is negative for one polarisation and positive for another, and that is the widest of several such stretches. But to count as hyperbolic it has to be larger in size than ε₂ in both, and no such range is 0.05 eV wide. Within that stretch it comes nearest at 4.23 eV, where ε is 1.2 + 12i along a, −0.06 + 13i along b and −1.1 + 12i along c."]}, "run_times": {"this_property": ["r²SCAN single point with independent-particle optics (6 atoms, 432 k-points, 216-point k-mesh for the optics, 121 bands, k·p interpolation between the k-points): 53 s on 4 vCPUs (AMD EPYC)."]}}